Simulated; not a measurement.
{"formula": "AgBeCl4", "space_group": "I-4", "property": "band gap", "method": {"name": "HSE06, without phonons or spin–orbit coupling", "program": "dft", "known_error": "We have no test on such magnets, and in our tests on 44 magnetic insulators of 3d metals HSE06 missed the measured gap by 0.7 eV on average."}, "notes": ["Whether the gap is direct is judged in the zone of the magnetic cell, which is twice as large as the crystal's primitive cell and folds its bands.", "The remaining notes are on the crystal's structure and ground state.", "r²SCAN+rVV10 can choose the wrong magnetic order, or give one to a crystal that really has none."], "structure": {"cell": {"a": 6.598, "c": 6.363}, "sites": [["Ag", "2a", 0, 0, 0], ["Be", "2c", 0, 0.5, 0.25], ["Cl", "8g", 0.1757, 0.3228, 0.0646]], "relaxed_in": "r²SCAN+rVV10", "starting_structure": "a calculated one from the Alexandria database"}, "values": {"band_gap_eV": 1.34, "gap_type": "indirect", "least_direct_gap_eV": 1.58, "sizes_of_the_largest_moments_within_atomic_spheres_μB": {"Ag": 0.41}}, "ground_state": {"method": "r²SCAN+rVV10", "program": "dft", "energy_above_hull_meV_per_atom": 60, "band_gap_eV": 0.44, "magnetic_order": "antiferromagnetic"}, "run_times": {"this_property": ["HSE06 single point with band energies (12 atoms, 30 k-points, bands at 5 k-points, spin-polarised): 58 s on 16 vCPUs (Intel Xeon)."]}}